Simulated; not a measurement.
{"formula": "IrSbP", "space_group": "P2_1/c", "property": "point defect", "of": {"defect": "S on P's site"}, "method": {"name": "r²SCAN supercell at one k-point, searched from several starting structures in PBEsol, corrected for its size, and set against HSE06's band edges", "program": "VASP 6.6.1, with our DFT code for the band edges and the permittivity, and pydefect 0.10.1 for the correction"}, "notes": ["Charges from +1 to −1 were calculated, in a supercell of 72 atoms whose images lie 11.7 Å apart. There, at one mean-value k-point, away from Γ, VASP relaxed eleven defect structures with PBEsol, and then, with r²SCAN, the best at each charge that the defect held. A relaxation stops, often at its first step in the second functional, once it is predicted to gain under 4 meV more in the first or 8 meV in the second, and that gain is counted. One that runs out of steps may have up to 50 meV left. The size correction (after Kumagai and Oba) uses a static permittivity of 24 to 25 by axis.", "Only the nearest neighbours are listed, so longer bonds may be left out."], "caution": "The crystal's structure or ground state is in some doubt; see the notes after the results.", "values": {"host_band_gap_eV": 1.46, "stable_charges": [1, -1], "further_charges_may_be_stable": true, "transition_levels": [{"charges": "+1/-1", "above_valence_band_eV": 1.03, "below_conduction_band_eV": 0.43}], "formation_energy_with_fermi_level_at_valence_band_top_eV": {"+1": 0.08, "0": 1.11, "-1": 2.13}, "formation_energy_with_fermi_level_in_mid_gap_eV": 0.81, "growth_for_these_energies": {"favours_the_defect": "most", "chemical_potentials_from_elements_at_0_K_eV": {"S": -1.04, "P": -0.93}, "in_equilibrium_with": ["solid IrSb₂ from the Materials Project", "solid IrPS (structure by analogy)"]}, "capture_of_a_carrier": {"charge_before": -1, "captures": "hole", "zero_phonon_line_eV": 1.03, "relaxation_energy_eV": 0.29, "mean_phonon_energy_meV": 23, "huang_rhys_factor": 12.7, "classical_barrier_to_nonradiative_capture_eV": 0.46, "emission_peak_if_radiative_eV": 0.73, "emission_width_at_300_K_eV": 0.3}}, "structure": {"cell": {"a": 6.246, "b": 6.19, "c": 6.265, "beta": 112.44}, "sites": [["Ir", "4e", 0.2058, 0.0168, 0.2018], ["Sb", "4e", 0.3434, 0.623, 0.1372], ["P", "4e", 0.1487, 0.136, 0.8254]], "relaxed_in": "r²SCAN", "starting_structure": "a calculated one from the Alexandria database"}, "ground_state": {"method": "r²SCAN", "program": "our DFT code", "energy_above_hull_meV_per_atom": 0, "magnetic_order": "none"}, "notes_on_the_results": {"notes": ["Aligned by the mean electrostatic potential, HSE06's valence-band top lies 0.22 eV below r²SCAN's, and its conduction-band bottom 0.14 eV above r²SCAN's, whose gap is 1.10 eV with the supercell's settings. These values leave out spin–orbit coupling, which narrows the ground state's gap by 0.05 eV. Unless it is said below, a deep level stays put while those edges move, so its depth changes by that edge's shift.", "The level (+1/−1) takes more than one electron at once, but there the charge 0 lies 0.00 eV higher, so near that a negative U isn't shown.", "At a charge of +1, it has 3 Ir at 2.34 to 2.39 Å and 1 Sb at 2.59 Å, where P had 3 Ir at 2.36 Å and 1 Sb at 2.56 Å. At a charge of −1, it has 3 Ir at 2.44 to 2.47 Å and 1 Sb at 2.56 Å, where P had 3 Ir at 2.36 Å and 1 Sb at 2.56 Å.", "At a charge of −1 the defect can capture a hole from the valence-band top, which frees 1.03 eV. The atoms then move, by 3.6 amu^½ Å in mass-weighted distance, and give 0.29 eV to phonons, so the emission peaks at 0.73 eV. Of that relaxation, 0.03 eV is the correction for the cell's size, mostly for the ions' polarisation beyond it. The motion and its forces are only those within the cell. By the forces that set off that motion, the phonons' mean energy is 23 meV, and so the Huang–Rhys factor is 13. That makes the band 0.19 eV wide at half its height in the cold, and 0.30 eV at 300 K. The two states' parabolas cross 0.46 eV up, which is the classical barrier to capture without light. Any error in HSE06's gap passes into these energies. This capture is at the level (0/−1), 1.03 eV above the valence-band top and 0.43 eV below the conduction-band bottom. That isn't among the levels above, since the state at a charge of 0 misses being stable by 0.00 eV where it comes nearest. In that state, with one unpaired electron and 55% of the atoms' spin on two Ir and one S, it has 3 Ir at 2.41 Å and 1 Sb at 2.56 Å, where P had 3 Ir at 2.36 Å and 1 Sb at 2.56 Å. Stiff modes rule the phonons' mean energy, so the Huang–Rhys factor is a lower bound. In our tests in GaN, this method's emission peaks were 0.15 to 0.9 eV too low.", "The remaining notes are on the crystal's structure and ground state.", "Without spin–orbit coupling, a narrow gap in r²SCAN of a compound of Sb, Te, Hg or Tl can be too wide as well as too narrow."], "on_the_method": {"known_error": "Twenty donors' levels were 0.15 eV from measured ones on average, but the seven deeper than 0.1 eV were 0.4 off and the worst 1.4; formation energies were 0.5 eV off for Schottky and Frenkel pairs, nearly all in halides, and a like calculation of neutral oxygen vacancies was 0.8 eV off."}}, "run_times": {"this_property": ["Our DFT code, r²SCAN single point (12 atoms, 48 k-points): 11 s on 4 vCPUs (Intel Xeon).", "Our DFT code, HSE06 single point with band energies (12 atoms, 72 k-points, bands at 7 k-points): 3.3 min on 16 vCPUs (AMD EPYC).", "Our DFT code, r²SCAN single point with band energies (12 atoms, 96 k-points, bands at 4 k-points): 18 s on 4 vCPUs (AMD EPYC).", "Our DFT code, r²SCAN DFPT Γ-point phonons, permittivity and Born charges with their ground state (12 atoms, 5×5×5 k-mesh, further k-points of its own for the field's response): 1.9 min on 16 vCPUs (AMD EPYC).", "pydefect, finite-size charge corrections, 11 runs: 2 to 3 s each on 4 vCPUs (AMD EPYC), summing to 23 s.", "Its runs, timed or not, include those on the perfect crystal, and any on an element, but not those behind its hull of competing phases."]}}